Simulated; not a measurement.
{"formula": "MgPt7", "space_group": "Fm-3m", "property": "relaxed structure and formation energy", "method": {"name": "r²SCAN", "program": "our DFT code", "known_error": "On alloys and other crystals with few anions or none in our tests, it missed measured formation enthalpies by 0.05 eV per atom and volumes by 1.5% on average. Its competing phases and elements may have used any of our builds. Put on one zero, their energies agreed within 0.13 meV per atom in nine of ten, but about one magnetic run in fifty ended in another state."}, "notes": ["A learned potential took the relaxation's first steps, and DFT finished it. No distortion of lower symmetry was looked for, except any that an order of spins or orbitals brings, so the crystal may be unstable against one.", "The values with spin–orbit coupling rest on a further run, with no atom moved. All the others leave it out. In our tests on six compounds, our DFT code and VASP differed by 0.01 eV per atom on average in the coupling's effect on the formation energy.", "The hull is built from a list of measured and predicted phases of these elements, in the same method. Most of those were relaxed by a learned potential and then loosely by DFT, which in a few left the potential's cell as it was.", "In our tests the cohesive energies of 22 transition metals missed by 0.4 eV per atom on average, and a compound carries its elements' errors in proportion.", "The states at the Fermi level are averaged over about 0.1 eV.", "A label such as Pt1 counts that element's sites, in the structure's order.", "The formation energy is relative to hcp Mg and fcc Pt.", "Our list of phases has no other structure of this formula, so none was compared.", "The relaxed crystal is itself among the listed phases, one from the Materials Project."], "structure": {"cell": {"a": 7.867}, "sites": [["Mg", "4a", 0, 0, 0], ["Pt", "4b", 0.5, 0.5, 0.5], ["Pt", "24d", 0, 0.25, 0.25]], "relaxed_in": "r²SCAN", "before_relaxation": {"source": "a calculated one from the Materials Project", "space_group": "Fm-3m", "cell": {"a": 7.873}, "sites": [["Mg", "4a", 0, 0, 0], ["Pt", "4b", 0.5, 0.5, 0.5], ["Pt", "24d", 0, 0.25, 0.25]]}}, "values": {"formation_energy_eV_per_atom": -0.348, "energy_above_hull_meV_per_atom": 0, "cohesive_energy_eV_per_atom": 5.53, "band_gap_eV": 0.0, "states_at_fermi_level_per_eV_per_atom": 1.14, "unenhanced_sommerfeld_coefficient_mJ_per_K2_per_mol_of_atoms": 2.68, "density_g_per_cm3": 18.96, "volume_Å3_per_atom": 15.22, "magnetic_order": "none", "formation_energy_with_spin_orbit_eV_per_atom": -0.337, "band_gap_with_spin_orbit_eV": 0.0, "states_at_fermi_level_with_spin_orbit_per_eV_per_atom": 1.07, "dimensions_of_bonding": 3, "is_polar": false, "nearest_neighbours_Å": {"Mg–Pt": 2.78, "Pt–Pt": 2.78}, "neighbours": {"Mg": "12 Pt at 2.78 Å [cuboctahedron]", "Pt1": "12 Pt at 2.78 Å [cuboctahedron]", "Pt2": "2 Mg at 2.78 Å and 10 Pt at 2.78 Å [cuboctahedron]"}, "lowest_mixture_of_other_formulas": [{"formula": "MgPt5", "space_group": "Cmmm", "share_of_atoms": 0.75, "formation_energy_eV_per_atom": -0.439, "structure_is_from": "Alexandria"}, {"formula": "Pt", "share_of_atoms": 0.25}], "energy_above_that_mixture_meV_per_atom": -18}, "measured": ["Measured: formation enthalpy -211.2 kJ/mol (powder, 298 K, solution calorimetry in liquid tin).", "Measured: formation enthalpy -211.2 kJ/mol, or -0.2736 eV/atom (powder, 298 K, solution calorimetry in liquid tin)."], "notes_on_the_results": {"notes": ["No lower state came from starting with parallel or opposed spins."]}, "run_times": {"relaxation_and_ground_state": ["Our DFT code, r²SCAN single point, 12 runs: from 3 s (8 atoms, 7×7×7 k-mesh, light settings) to 2.0 min (16 atoms, 216 k-points, spin-polarised, light settings) on 4 vCPUs, summing to 4.4 min.", "Our DFT code, r²SCAN relaxation (8 atoms, 7×7×7 k-mesh, 5 steps): 5 s on 4 vCPUs (AMD EPYC 9R45).", "Our DFT code, r²SCAN single point with band energies (8 atoms, 7×7×7 k-mesh, bands at 72 k-points): 12 s on 4 vCPUs (AMD EPYC 9R45).", "Our DFT code, r²SCAN single point with density of states (8 atoms, 6×6×6 k-mesh, 12×12×12 k-mesh for the density of states): 9 s on 4 vCPUs (Intel Xeon 6975P-C).", "Our DFT code, r²SCAN+SOC single point with density of states (8 atoms, 6×6×6 k-mesh, 12×12×12 k-mesh for the density of states): 14 s on 4 vCPUs (AMD EPYC 9R45).", "Together these used 20 vCPU-minutes."]}}